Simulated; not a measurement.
{"formula": "KTl2AlF6", "space_group": "Fm-3m", "property": "orbital make-up of the electronic states", "method": {"name": "r²SCAN, with Löwdin's projections of the states", "program": "our DFT code", "known_error": "In our tests on 61 crystals, our DFT code and VASP agreed within 0.05 eV on a centre and 1 point on a share nine times in ten, but another choice of orbitals often changes a share by 10 to 60% of itself, and typically moves a centre by 0.1 eV, or by 0.3 for an early metal's d and 0.7 for a metal's p."}, "notes": ["Our DFT code projects the states on free atoms' orbitals, made orthogonal by Löwdin's method, and our own script averages over energy, so counts and shares are approximate.", "A shell's centre is the mean energy of the middle 80% of its filled states, over all its element's atoms, and its marks are the means around their 10% and 90% points. Its count includes its share of the bonds, so a formally empty shell has one too.", "What a shell has below the lowest energy that is counted, as in the 2s bands of N, O and F, is left out, so its count can be short.", "Energies are from the valence-band top, and states are counted down to −12 eV, or −17 for K 3p and Tl 6s. A shell may have gaps between its marks, so its centre is a mean and needn't be a level. Weight in a distant band can pull a mark far out, and the centre too.", "The shares of the highest filled and the lowest empty state are means over any states that are degenerate with them. Those within 0.3 eV can differ, since a flatter band nearby can outweigh that state.", "The rest of the states lies in shells that aren't named, such as most elements' outer s, or in no orbital, as between the atoms. Most metals' empty p shells aren't projected on, so their neighbours' counts and shares take in part of that weight.", "These states are calculated without spin–orbit coupling, which would split Tl 6p.", "The remaining notes are on the crystal's structure and ground state.", "Without spin–orbit coupling, the gap in r²SCAN of a halide of Tl or Pb is typically about 10% too narrow.", "With spin–orbit coupling a gap in r²SCAN is usually too narrow, so it needn't be nearer the real one than the gap without."], "values": {"filled_shells": {"K 3p": {"electrons_per_atom": 6.0, "centre_eV": -10.02, "lower_mark_eV": -10.0, "upper_mark_eV": -9.7}, "Tl 6s": {"electrons_per_atom": 1.8, "centre_eV": -1.78, "lower_mark_eV": -3.8, "upper_mark_eV": -0.2}, "Tl 6p": {"electrons_per_atom": 0.4, "centre_eV": -2.43, "lower_mark_eV": -4.7, "upper_mark_eV": -1.3}, "Al 3p": {"electrons_per_atom": 0.5, "centre_eV": -3.55, "lower_mark_eV": -3.8, "upper_mark_eV": -3.2}, "F 2p": {"electrons_per_atom": 5.7, "centre_eV": -2.13, "lower_mark_eV": -3.8, "upper_mark_eV": -0.9}}, "shares_within_0.3_eV_of_the_valence_band_top_percent": {"F 2p": 53, "Tl 6s": 45, "the rest": 1}, "shares_within_0.3_eV_of_the_conduction_band_bottom_percent": {"Tl 6p": 83, "F 2p": 4, "the rest": 13}, "shares_of_the_highest_filled_state_percent": {"F 2p": 59, "Tl 6s": 40, "Al 3p": 1}, "shares_of_the_lowest_empty_state_percent": {"Tl 6p": 83, "F 2p": 3, "the rest": 14}}, "structure": {"cell": {"a": 8.656}, "sites": [["K", "4a", 0, 0, 0], ["Tl", "8c", 0.25, 0.25, 0.25], ["Al", "4b", 0.5, 0.5, 0.5], ["F", "24e", 0.2905, 0, 0]], "relaxed_in": "r²SCAN", "starting_structure": "a calculated one from the Open Quantum Materials Database"}, "ground_state": {"method": "r²SCAN", "program": "our DFT code", "energy_above_hull_meV_per_atom": 0, "magnetic_order": "none"}, "notes_on_the_results": {"notes": ["The highest energy at which K 3p holds most of the states is −9.99 eV, and the next band begins 1.30 eV above that."]}, "run_times": {"this_property": ["Our DFT code, r²SCAN single point with density of states (10 atoms, 5×5×5 k-mesh, 11×11×11 k-mesh for the density of states): 5 s on 16 vCPUs (AMD EPYC)."]}}